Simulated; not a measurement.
{"formula": "MgHf(SO4)3", "space_group": "R3c", "property": "piezoelectric response", "method": {"name": "r²SCAN, from the Berry phases and stresses of strained cells, the Born charges and the vibrations at Γ, at 0 K", "program": "dft", "known_error": "In our tests of r²SCAN on three crystals like wurtzite, d₃₃ was 2 to 20% from the measured one, and a soft crystal's coefficients, or those whose electrons' and atoms' parts largely cancel, can be much further off."}, "notes": ["The values leave out spin–orbit coupling.", "The remaining notes are on the crystal's structure and ground state.", "The gap in r²SCAN is typically 20 to 30% too narrow, by our tests."], "structure": {"cell": {"a": 8.717, "c": 22.46}, "sites": [["Mg", "6a", 0, 0, -0.0011], ["Hf", "6a", 0, 0, 0.2108], ["S", "18b", 0.0083, 0.2911, 0.1027], ["O", "18b", 0.0287, 0.206, 0.7625], ["O", "18b", 0.031, 0.2067, 0.0508], ["O", "18b", 0.1567, 0.4627, 0.8233], ["O", "18b", 0.1581, 0.4649, 0.1128]], "relaxed_in": "r²SCAN", "starting_structure": "a calculated one from the Materials Project"}, "values": {"largest_longitudinal_e_C_per_m2": null, "largest_longitudinal_d_pC_per_N": null, "largest_shear_d_pC_per_N": null, "size_of_hydrostatic_d_pC_per_N": null, "largest_longitudinal_g_mV_m_per_N": null, "largest_thickness_coupling_k2_percent": null, "largest_shear_thickness_coupling_k2_percent": null, "largest_clamped_film_e31f_C_per_m2": null, "largest_harvesting_figure_GPa": null, "e_C_per_m2": null, "d_pC_per_N": null}, "ground_state": {"method": "r²SCAN", "program": "dft", "energy_above_hull_meV_per_atom": 0, "magnetic_order": "none"}, "notes_on_the_results": {"notes": ["No reliable coefficients were found. A vibration at Γ is imaginary, at 34i cm⁻¹, so in r²SCAN the crystal would distort, unless zero-point motion or heat holds it. The response to a strain is given only at a minimum. That vibration's kinetic energy is 99% O. Moving the atoms along the vibration at 34i cm⁻¹ would lower the space group to R3."]}, "run_times": {"this_property": ["r²SCAN DFPT Γ-point phonons, permittivity and Born charges with their ground state (34 atoms, 25 k-points, further k-points of its own for the field's response): 2.4 min on 16 vCPUs (Intel Xeon)."]}}